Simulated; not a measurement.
{"formula": "Ba2ZnAsN", "space_group": "P2_1/m", "property": "band gap", "method": {"name": "HSE06, without phonons or spin–orbit coupling, but for the values that name the coupling", "program": "dft", "known_error": "In our tests on 150 semiconductors to which it gave 1 to 4 eV, HSE06 missed the measured gap by 0.3 eV on average, and was up to about 1 eV too narrow in ionic ones."}, "notes": ["HSE06's band edges were sought on its k-mesh, at points where the ground state's bands lie at or near their edges, and where its own levels pointed to a narrower gap. So a place that symmetry doesn't fix is usually taken from those bands, and is only rough.", "Coordinates of k are in the reciprocal axes of the conventional cell."], "values": {"band_gap_eV": 1.32, "gap_type": "indirect", "valence_top_at": "near k = (0.26, 0, −0.04)", "conduction_bottom_at": "near k = (0.37, 0.46, −0.35)", "least_direct_gap_eV": 1.38, "least_direct_gap_at": "Γ", "band_gap_with_spin_orbit_eV": 1.31}, "structure": {"cell": {"a": 7.117, "b": 4.17, "c": 9.127, "beta": 108.38}, "sites": [["Ba", "2e", 0.1846, 0.25, 0.379], ["Ba", "2e", 0.2083, 0.25, 0.9636], ["Zn", "2e", 0.5405, 0.25, 0.7502], ["As", "2e", 0.6603, 0.25, 0.3015], ["N", "2e", 0.8237, 0.25, 0.8279]], "relaxed_in": "r²SCAN+rVV10", "starting_structure": "a calculated one from the Alexandria database"}, "ground_state": {"method": "r²SCAN+rVV10", "program": "dft", "energy_above_hull_meV_per_atom": 0, "band_gap_eV": 0.87, "magnetic_order": "none"}, "notes_on_the_results": {"notes": ["The gap with spin–orbit coupling is HSE06's, less the 0.01 eV that the coupling takes from the gap in r²SCAN on this structure."]}, "run_times": {"this_property": ["HSE06 single point with band energies (10 atoms, 70 k-points, bands at 10 k-points): 34 s on 16 vCPUs (AMD EPYC).", "r²SCAN single point, 2 runs (10 atoms): 11 s (36 k-points) and 15 s (144 k-points) on 4 vCPUs (AMD EPYC).", "r²SCAN single point with band energies (10 atoms, 96 k-points, bands at 154 k-points): 14 s on 16 vCPUs (AMD EPYC).", "r²SCAN single point with band energies (10 atoms, 96 k-points, bands at 36 k-points): 15 s on 4 vCPUs (AMD EPYC).", "r²SCAN+SOC single point with band energies (10 atoms, 60 k-points, with a search for the band edges over many further k-points): 16 s on 16 vCPUs (AMD EPYC).", "Together these used 20 vCPU-minutes.", "Of these, the runs added for a study of the band edges with spin–orbit coupling (methods run: r²SCAN, r²SCAN+SOC) used 11 vCPU-minutes.", "A calculation may also rest on runs that weren't added for it."]}}